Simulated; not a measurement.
{"series": "Ions by the loss of NMe2 from Zn(NMe2)X, in the gas", "what_changes": "the ligand X", "about": "These values are gathered from the members' own records, and the series may have further members that aren't given here. A pair of members is compared in the methods that have both. The methods disagree on it if two put it in opposite orders, each by more than any stated margin, and it's otherwise too close to tell if one is within that margin. Signs are counted likewise. A percentage is null where the mean size is within the margin. Agreement between methods doesn't show that they're right.", "quantities": [{"quantity": "the threshold at 0 K of dissociative attachment, with the electron on what is lost, in eV", "methods_and_checks": ["A threshold is the least energy that an electron has to bring for the parts at rest, with no barrier or resonance calculated, and a negative one means that the step gives out energy. Single points in PySCF, in a triple-zeta basis with diffuse functions (quadruple zeta for CCSD(T)), on ωB97X-D3(BJ) structures, with a shared spin–orbit shift and, unless the value is vertical, zero-point energy. A member may never have been made. Each ion has the lowest form that any start reached. Other isomers weren't searched for, and may lie lower. Thresholds of attachment aren't checked against measurements."], "members": [{"member": "e⁻ + ZnH(NMe2) → ZnH + NMe2⁻ (X = H)", "ωB97M-V": 2.48, "PBE0-D3(BJ)": 2.4, "r²SCAN-D4": 2.34, "B2GP-PLYP-D3(BJ)": 2.54, "CCSD(T)": 2.7}, {"member": "e⁻ + ZnMe(NMe2) → ZnMe + NMe2⁻ (X = Me)", "ωB97M-V": 2.48, "PBE0-D3(BJ)": 2.4, "r²SCAN-D4": 2.35, "B2GP-PLYP-D3(BJ)": 2.51, "CCSD(T)": 2.68}, {"member": "e⁻ + ZnEt(NMe2) → ZnEt + NMe2⁻ (X = Et)", "ωB97M-V": 2.43, "PBE0-D3(BJ)": 2.34, "r²SCAN-D4": 2.28, "B2GP-PLYP-D3(BJ)": 2.45, "CCSD(T)": 2.62}, {"member": "e⁻ + ZnCl(NMe2) → ZnCl + NMe2⁻ (X = Cl)", "ωB97M-V": 2.35, "PBE0-D3(BJ)": 2.27, "r²SCAN-D4": 2.21, "B2GP-PLYP-D3(BJ)": 2.39, "CCSD(T)": 2.57}, {"member": "e⁻ + Zn(NMe2)2 → Zn(NMe2) + NMe2⁻ (X = NMe2, dimethylamido)", "ωB97M-V": 2.5, "PBE0-D3(BJ)": 2.41, "r²SCAN-D4": 2.33, "B2GP-PLYP-D3(BJ)": 2.52}], "agreement": {"margin": 0.05, "all methods": {"on_each_member's_sign": {"agree": 5, "disagree": 0}, "on_each_pair's_order": {"agree": 3, "disagree": 0, "too_close_to_tell": 7}}, "PBE0-D3(BJ) against ωB97M-V": {"on_each_member's_sign": {"agree": 5, "disagree": 0}, "on_each_pair's_order": {"agree": 5, "disagree": 0, "too_close_to_tell": 5}, "mean_difference": -0.084, "mean_absolute_difference_as_percent_of_the_mean_size": 3.4, "mean_absolute_difference_in_changes_between_members_as_percent_of_their_mean_size": 8.6}, "r²SCAN-D4 against ωB97M-V": {"on_each_member's_sign": {"agree": 5, "disagree": 0}, "on_each_pair's_order": {"agree": 4, "disagree": 0, "too_close_to_tell": 6}, "mean_difference": -0.146, "mean_absolute_difference_as_percent_of_the_mean_size": 6.0, "mean_absolute_difference_in_changes_between_members_as_percent_of_their_mean_size": 25.7}, "B2GP-PLYP-D3(BJ) against ωB97M-V": {"on_each_member's_sign": {"agree": 5, "disagree": 0}, "on_each_pair's_order": {"agree": 5, "disagree": 0, "too_close_to_tell": 5}, "mean_difference": 0.034, "mean_absolute_difference_as_percent_of_the_mean_size": 1.4, "mean_absolute_difference_in_changes_between_members_as_percent_of_their_mean_size": 28.6}, "CCSD(T) against ωB97M-V": {"on_each_member's_sign": {"agree": 4, "disagree": 0}, "on_each_pair's_order": {"agree": 2, "disagree": 0, "too_close_to_tell": 4}, "mean_difference": 0.208, "mean_absolute_difference_as_percent_of_the_mean_size": 8.5, "mean_absolute_difference_in_changes_between_members_as_percent_of_their_mean_size": 25.0}}}, {"quantity": "the threshold at 0 K of dissociative ionisation, in eV", "methods_and_checks": ["A threshold is the least energy that an electron has to bring for the parts at rest, with no barrier or resonance calculated, and a negative one means that the step gives out energy. Single points in PySCF, in a triple-zeta basis with diffuse functions (quadruple zeta for CCSD(T)), on ωB97X-D3(BJ) structures, with a shared spin–orbit shift and, unless the value is vertical, zero-point energy. A member may never have been made. Each ion has the lowest form that any start reached. Other isomers weren't searched for, and may lie lower. The check that follows covers only the members that are marked as within it. On 16 measured thresholds of dissociative ionisation (of halomethanes, three hydrides and three carbonyls), ωB97M-V is off by a mean of 0.25 eV (2.1%), which passes the limit of 3% that was set beforehand, as do its trends."], "members": [{"member": "e⁻ + ZnH(NMe2) → ZnH⁺ + NMe2 + 2 e⁻ (X = H)", "ωB97M-V": 10.77, "PBE0-D3(BJ)": 10.73, "r²SCAN-D4": 10.85, "B2GP-PLYP-D3(BJ)": 10.88, "CCSD(T)": 11.02}, {"member": "e⁻ + ZnMe(NMe2) → ZnMe⁺ + NMe2 + 2 e⁻ (X = Me)", "ωB97M-V": 10.2, "PBE0-D3(BJ)": 10.1, "r²SCAN-D4": 10.19, "B2GP-PLYP-D3(BJ)": 10.21, "CCSD(T)": 10.43}, {"member": "e⁻ + ZnEt(NMe2) → ZnEt⁺ + NMe2 + 2 e⁻ (X = Et)", "ωB97M-V": 9.87, "PBE0-D3(BJ)": 9.73, "r²SCAN-D4": 9.78, "B2GP-PLYP-D3(BJ)": 9.85, "CCSD(T)": 10.09}, {"member": "e⁻ + ZnCl(NMe2) → ZnCl⁺ + NMe2 + 2 e⁻ (X = Cl)", "ωB97M-V": 11.7, "PBE0-D3(BJ)": 11.64, "r²SCAN-D4": 11.74, "B2GP-PLYP-D3(BJ)": 11.77, "CCSD(T)": 11.95}, {"member": "e⁻ + Zn(NMe2)2 → Zn(NMe2)⁺ + NMe2 + 2 e⁻ (X = NMe2, dimethylamido)", "note": "In ωB97M-V the form found of Zn(NMe2)⁺ lies 1.19 eV above Zn and NMe2⁺ (rearranged), so it's at best metastable, and a loose complex of those would be lower.", "ωB97M-V": 10.24, "PBE0-D3(BJ)": 9.95, "r²SCAN-D4": 9.89, "B2GP-PLYP-D3(BJ)": 10.23}], "agreement": {"margin": 0.05, "all methods": {"on_each_member's_sign": {"agree": 5, "disagree": 0}, "on_each_pair's_order": {"agree": 9, "disagree": 0, "too_close_to_tell": 1}}, "PBE0-D3(BJ) against ωB97M-V": {"on_each_member's_sign": {"agree": 5, "disagree": 0}, "on_each_pair's_order": {"agree": 9, "disagree": 0, "too_close_to_tell": 1}, "mean_difference": -0.126, "mean_absolute_difference_as_percent_of_the_mean_size": 1.2, "mean_absolute_difference_in_changes_between_members_as_percent_of_their_mean_size": 13.7}, "r²SCAN-D4 against ωB97M-V": {"on_each_member's_sign": {"agree": 5, "disagree": 0}, "on_each_pair's_order": {"agree": 9, "disagree": 0, "too_close_to_tell": 1}, "mean_difference": -0.066, "mean_absolute_difference_as_percent_of_the_mean_size": 1.1, "mean_absolute_difference_in_changes_between_members_as_percent_of_their_mean_size": 23.4}, "B2GP-PLYP-D3(BJ) against ωB97M-V": {"on_each_member's_sign": {"agree": 5, "disagree": 0}, "on_each_pair's_order": {"agree": 9, "disagree": 0, "too_close_to_tell": 1}, "mean_difference": 0.032, "mean_absolute_difference_as_percent_of_the_mean_size": 0.4, "mean_absolute_difference_in_changes_between_members_as_percent_of_their_mean_size": 8.0}, "CCSD(T) against ωB97M-V": {"on_each_member's_sign": {"agree": 4, "disagree": 0}, "on_each_pair's_order": {"agree": 6, "disagree": 0}, "mean_difference": 0.238, "mean_absolute_difference_as_percent_of_the_mean_size": 2.2, "mean_absolute_difference_in_changes_between_members_as_percent_of_their_mean_size": 1.8}}}, {"quantity": "the threshold at 0 K of dissociative attachment, with the electron on what remains, in eV", "methods_and_checks": ["A threshold is the least energy that an electron has to bring for the parts at rest, with no barrier or resonance calculated, and a negative one means that the step gives out energy. Single points in PySCF, in a triple-zeta basis with diffuse functions (quadruple zeta for CCSD(T)), on ωB97X-D3(BJ) structures, with a shared spin–orbit shift and, unless the value is vertical, zero-point energy. A member may never have been made. Each ion has the lowest form that any start reached. Other isomers weren't searched for, and may lie lower. Thresholds of attachment aren't checked against measurements."], "members": [{"member": "e⁻ + ZnH(NMe2) → ZnH⁻ + NMe2 (X = H)", "ωB97M-V": 2.12, "PBE0-D3(BJ)": 2.03, "r²SCAN-D4": 2.01, "B2GP-PLYP-D3(BJ)": 2.28, "CCSD(T)": 2.36}, {"member": "e⁻ + ZnMe(NMe2) → ZnMe⁻ + NMe2 (X = Me)", "ωB97M-V": 2.14, "PBE0-D3(BJ)": 2.05, "r²SCAN-D4": 2.02, "B2GP-PLYP-D3(BJ)": 2.21, "CCSD(T)": 2.34}, {"member": "e⁻ + ZnEt(NMe2) → ZnEt⁻ + NMe2 (X = Et)", "ωB97M-V": 2.12, "PBE0-D3(BJ)": 2.04, "r²SCAN-D4": 2.0, "B2GP-PLYP-D3(BJ)": 2.2, "CCSD(T)": 2.31}, {"member": "e⁻ + ZnCl(NMe2) → ZnCl⁻ + NMe2 (X = Cl)", "ωB97M-V": 0.66, "PBE0-D3(BJ)": 0.61, "r²SCAN-D4": 0.56, "B2GP-PLYP-D3(BJ)": 0.75, "CCSD(T)": 0.93}, {"member": "e⁻ + Zn(NMe2)2 → Zn(NMe2)⁻ + NMe2 (X = NMe2, dimethylamido)", "ωB97M-V": 1.55, "PBE0-D3(BJ)": 1.46, "r²SCAN-D4": 1.38, "B2GP-PLYP-D3(BJ)": 1.63}], "agreement": {"margin": 0.05, "all methods": {"on_each_member's_sign": {"agree": 5, "disagree": 0}, "on_each_pair's_order": {"agree": 7, "disagree": 0, "too_close_to_tell": 3}}, "PBE0-D3(BJ) against ωB97M-V": {"on_each_member's_sign": {"agree": 5, "disagree": 0}, "on_each_pair's_order": {"agree": 7, "disagree": 0, "too_close_to_tell": 3}, "mean_difference": -0.08, "mean_absolute_difference_as_percent_of_the_mean_size": 4.7, "mean_absolute_difference_in_changes_between_members_as_percent_of_their_mean_size": 2.5}, "r²SCAN-D4 against ωB97M-V": {"on_each_member's_sign": {"agree": 5, "disagree": 0}, "on_each_pair's_order": {"agree": 7, "disagree": 0, "too_close_to_tell": 3}, "mean_difference": -0.124, "mean_absolute_difference_as_percent_of_the_mean_size": 7.2, "mean_absolute_difference_in_changes_between_members_as_percent_of_their_mean_size": 4.2}, "B2GP-PLYP-D3(BJ) against ωB97M-V": {"on_each_member's_sign": {"agree": 5, "disagree": 0}, "on_each_pair's_order": {"agree": 7, "disagree": 0, "too_close_to_tell": 3}, "mean_difference": 0.096, "mean_absolute_difference_as_percent_of_the_mean_size": 5.6, "mean_absolute_difference_in_changes_between_members_as_percent_of_their_mean_size": 5.4}, "CCSD(T) against ωB97M-V": {"on_each_member's_sign": {"agree": 4, "disagree": 0}, "on_each_pair's_order": {"agree": 3, "disagree": 0, "too_close_to_tell": 3}, "mean_difference": 0.225, "mean_absolute_difference_as_percent_of_the_mean_size": 12.8, "mean_absolute_difference_in_changes_between_members_as_percent_of_their_mean_size": 6.3}}}]}